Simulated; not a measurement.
{"material": "amorphous SiO₂/largely crystalline HfO₂ with an oxide layer of 50% Dy and 50% Ra", "family": "dipole layers between amorphous silica and largely crystalline hafnia", "design": {"dopant": "Dy", "codopant": "Ra", "share": 50}, "added_cations_1e14_per_cm2": {"Dy": 3.63, "Ra": 3.63}, "method": "Learned potentials made this structure. NEP89 quenched the two films, and PET-MAD relaxed them, and then, with every mass set to 25 u, melted the middle of the stack at 5000 K, held it at 3200 K for 4.5 ps, cooled it to 1400 K in 9 ps and then to 100 K, and relaxed it. r²SCAN in our DFT code at 500 eV (PAW, Γ point, dipole correction) then relaxed it for up to 12 steps, towards 0.12 eV/Å. Atoms tagged 0 stayed where the potentials put them, and those tagged 2 moved as one body. The undoped stacks' and crystalline oxides' values were calculated beforehand in our DFT code, with the same PAW files. A threshold shift is the vacuum step of a blank, which is the same stack with a layer of HfO₂, less this stack's. The learned potential is poor for open 4f shells, so it melted Y in place of Dy, and only the DFT relaxation tells the two apart. There Dy is trivalent, with its 4f electrons held in the core, so their levels are left out of the gap.", "check_against_measurements": "This method missed its check: for six elements, differences between mean shifts were 0.32 V off, where 0.25 was allowed and predicting no change gives 0.44. That supports a large change's direction, and not its size. The other quantities are unchecked. Measured with Dy alone, in other stacks: about −0.25 V from a 1 nm cap, of which an unknown share reached the interface (Van Elshocht et al., Journal of Vacuum Science and Technology B 27, 209, 2009). No measured shift was compared for Ra.", "limits": "There is no silicon channel, gate metal or fixed charge, and the layer was put at the interface by hand. The potentials have no explicit long-range electrostatics. PET-MAD's energies favour large dipoles more than r²SCAN's do, so it probably exaggerates differences between layers. The slab's free faces can set its gap. The melt's height is fixed by an assumed volume for each oxide, which the added thickness mostly repeats.", "note": "This is one small glass. Its step scatters from glass to glass by 0.6 to 1.2 V, depending on the layer, so only the mean of many is a prediction. A state's shares are as our DFT code divides it among the atoms, and another division would give other shares.", "caution": "Some of these results are doubtful; see the notes after them.", "zero_of_the_shifts": "The blank only adds HfO₂ to HfO₂, which should shift nothing, yet its vacuum step lies 0.26 ± 0.05 V from that of the stack with no layer, for an unknown cause. So the zero of these shifts is unsure by about that much, and those from the blank were mostly more negative than the measured ones.", "threshold_shift_of_all_cells_V": {"mean": -0.805, "standard_error": 0.084, "cells": 126, "mean_from_the_stack_with_no_layer": -0.534}, "r2SCAN": {"vacuum_step_hafnia_less_silica_eV": -0.501, "slab_gap_eV": 3.663, "highest_filled_state_shares": {"Si": 0.0, "O": 0.92, "Hf": 0.01, "Dy": 0.04, "Ra": 0.03}, "lowest_empty_state_shares": {"Si": 0.11, "O": 0.62, "Hf": 0.01, "Dy": 0.23, "Ra": 0.04}, "threshold_shift_V": -1.125, "largest_force_left_eV_per_angstrom": 0.084, "dopants": {"Dy": {"effective_coordination_number": 4.29, "oxygen_bond_angstrom": 2.176, "share_of_its_oxygens_on_Si": 0.44, "share_of_its_oxygens_on_Hf": 0.44}, "Ra": {"effective_coordination_number": 5.56, "oxygen_bond_angstrom": 2.787, "share_of_its_oxygens_on_Si": 0.16, "share_of_its_oxygens_on_Hf": 0.74}}, "Si_O_Si_bridges": 45, "oxygens_on_one_Si": 6, "O_O_bonds": 0}, "structure_from_the_learned_potentials": {"cell_angstrom": [10.5, 10.5, 30.0], "elements": "Si Si O O Si O O Si O Si Si Si O O O O Si Si O O O O Si O O O O O Si O Si O O O O O Si O Si O Si O O O O O O O O O Si O Si Si Si Si O Si O O O O O Si Si O O O O O O Si O O O O O O Hf O O O O O Hf O O Hf O Hf O O Hf O O O Hf Hf O Hf Hf O O Hf O O O O Hf Hf O Hf Hf Hf O O O O Hf O O O O O O O Hf O Hf Hf O O Hf O O O O Hf Hf Hf O Hf O O O Dy Dy O O O O O Ra Dy Ra Ra O O O O Ra Dy", "tags": "100111101110010111010010101001011010100111000111111010001110000100111010112212212112222221111121121222211212222121211112221111112122212121211122111111111111111111", "positions_angstrom": [[5.928, 4.011, 13.582], [10.06, 7.42, 6.441], [2.42, 7.739, 7.579], [3.515, 8.077, 9.93], [10.058, 0.562, 12.575], [0.812, 3.449, 9.663], [8.794, 3.048, 10.027], [6.4, 3.985, 6.987], [5.537, 9.58, 10.34], [2.289, 1.105, 12.381], [7.132, 1.218, 12.814], [7.18, 6.887, 6.135], [9.618, 8.591, 7.493], [4.224, 4.495, 10.123], [2.889, 2.609, 8.503], [0.833, 9.302, 9.951], [10.207, 3.15, 10.787], [8.059, 4.404, 9.609], [6.654, 5.325, 6.045], [10.309, 4.485, 11.764], [2.307, 5.9, 5.784], [6.117, 7.909, 5.404], [5.485, 5.277, 10.828], [0.992, 3.598, 6.978], [6.842, 4.508, 10.639], [8.722, 7.001, 5.575], [8.561, 6.552, 12.131], [6.251, 1.048, 8.551], [8.091, 9.01, 7.858], [5.188, 5.077, 12.425], [3.432, 8.661, 8.43], [2.169, 0.796, 10.774], [3.479, 0.158, 12.934], [0.709, 1.144, 8.425], [9.973, 5.72, 18.528], [4.889, 4.062, 7.557], [9.702, 5.97, 11.224], [2.571, 5.163, 8.258], [4.986, 8.916, 6.029], [1.943, 8.618, 12.448], [1.596, 0.125, 9.404], [9.974, 9.501, 12.102], [0.806, 8.001, 5.537], [0.138, 6.085, 7.202], [6.625, 2.439, 6.406], [6.25, 0.373, 13.793], [7.127, 0.904, 11.197], [6.84, 4.934, 14.508], [10.288, 1.688, 11.431], [9.099, 5.634, 9.746], [4.863, 8.208, 10.816], [2.778, 10.134, 8.422], [0.686, 8.612, 11.415], [1.266, 2.675, 8.312], [3.678, 4.028, 8.624], [6.469, 0.862, 6.926], [5.67, 6.835, 10.498], [3.345, 9.051, 13.199], [6.804, 2.822, 12.941], [7.447, 4.266, 8.187], [7.717, 10.283, 6.87], [4.834, 8.659, 7.635], [3.55, 8.438, 5.342], [6.705, 0.098, 9.853], [1.484, 5.181, 7.032], [7.299, 7.582, 7.62], [2.461, 2.663, 12.575], [7.904, 9.607, 9.353], [8.719, 1.018, 13.357], [5.354, 0.035, 6.002], [4.51, 8.21, 12.393], [2.321, 7.546, 5.964], [4.109, 0.349, 16.474], [7.661, 4.317, 20.954], [3.54, 4.374, 24.606], [5.985, 7.868, 24.654], [7.715, 0.955, 20.916], [6.305, 6.117, 22.842], [7.422, 0.869, 23.122], [2.413, 5.525, 14.688], [3.584, 6.113, 22.646], [4.524, 3.621, 14.237], [2.325, 7.86, 21.039], [8.839, 9.616, 22.645], [7.423, 4.368, 23.128], [8.793, 7.869, 24.603], [3.539, 0.869, 24.597], [2.174, 7.866, 23.124], [5.98, 0.864, 24.647], [0.932, 4.394, 19.027], [5.226, 2.299, 19.39], [7.262, 6.225, 19.083], [9.061, 9.522, 20.639], [0.427, 7.029, 11.169], [8.787, 0.871, 24.598], [7.889, 9.604, 19.0], [1.122, 5.839, 16.118], [10.087, 6.116, 24.231], [9.98, 7.9, 20.062], [2.174, 4.368, 23.128], [4.838, 9.614, 24.226], [6.304, 2.619, 22.84], [1.059, 9.617, 22.844], [6.358, 4.281, 19.194], [2.416, 2.639, 18.978], [5.984, 4.364, 24.658], [3.512, 8.715, 14.748], [8.832, 2.622, 22.646], [4.836, 6.115, 24.234], [2.17, 0.868, 23.126], [3.583, 2.624, 22.647], [8.973, 6.117, 20.354], [7.425, 7.866, 23.128], [3.659, 2.796, 20.553], [1.055, 6.116, 22.837], [7.761, 2.738, 18.909], [4.76, 4.627, 20.377], [7.606, 7.917, 21.045], [9.045, 2.685, 20.53], [8.791, 4.374, 24.604], [3.587, 9.614, 22.641], [1.054, 2.617, 22.836], [5.742, 8.387, 17.481], [5.368, 10.016, 19.843], [10.159, 4.435, 20.704], [4.625, 7.59, 20.097], [1.222, 0.976, 19.107], [10.306, 0.604, 20.473], [10.086, 9.616, 24.233], [3.292, 6.123, 20.449], [0.735, 7.864, 24.654], [0.73, 0.868, 24.655], [4.836, 2.617, 24.233], [10.349, 2.583, 18.924], [0.734, 4.364, 24.654], [2.282, 4.329, 20.98], [3.543, 7.867, 24.596], [3.524, 9.446, 20.476], [10.085, 2.617, 24.231], [6.342, 8.137, 19.31], [5.671, 4.408, 17.402], [6.677, 0.894, 19.032], [6.31, 9.615, 22.834], [8.833, 6.119, 22.645], [1.048, 4.03, 16.957], [8.177, 6.579, 14.17], [2.39, 9.634, 16.59], [2.68, 0.889, 20.924], [2.448, 9.806, 18.845], [9.861, 6.099, 15.366], [7.032, 0.813, 17.069], [2.482, 5.704, 18.691], [3.734, 2.78, 16.575], [2.982, 4.594, 12.914], [9.372, 8.147, 17.236], [4.992, 6.47, 16.003], [7.216, 8.083, 15.238], [0.981, 0.682, 13.359], [0.688, 0.484, 17.214], [1.415, 7.687, 16.71], [9.209, 2.386, 16.416], [5.939, 9.94, 15.728]]}, "structure_after_r2SCAN": {"cell_angstrom": [10.5, 10.5, 30.0], "elements": "Si Si O O Si O O Si O Si Si Si O O O O Si Si O O O O Si O O O O O Si O Si O O O O O Si O Si O Si O O O O O O O O O Si O Si Si Si Si O Si O O O O O Si Si O O O O O O Si O O O O O O Hf O O O O O Hf O O Hf O Hf O O Hf O O O Hf Hf O Hf Hf O O Hf O O O O Hf Hf O Hf Hf Hf O O O O Hf O O O O O O O Hf O Hf Hf O O Hf O O O O Hf Hf Hf O Hf O O O Dy Dy O O O O O Ra Dy Ra Ra O O O O Ra Dy", "tags": "100111101110010111010010101001011010100111000111111010001110000100111010112212212112222221111121121222211212222121211112221111112122212121211122111111111111111111", "positions_angstrom": [[5.619, 3.909, 13.684], [10.06, 7.42, 6.441], [2.42, 7.739, 7.579], [3.478, 8.043, 9.913], [9.912, 0.639, 12.564], [0.765, 3.461, 9.636], [8.742, 3.11, 10.046], [6.4, 3.985, 6.987], [5.491, 9.538, 10.297], [2.142, 1.151, 12.358], [6.947, 1.137, 12.85], [7.18, 6.887, 6.135], [9.618, 8.591, 7.493], [4.172, 4.499, 10.11], [2.889, 2.609, 8.503], [0.755, 9.297, 9.902], [10.168, 3.202, 10.781], [7.956, 4.439, 9.656], [6.654, 5.325, 6.045], [10.27, 4.533, 11.757], [2.307, 5.9, 5.784], [6.117, 7.909, 5.404], [5.375, 5.246, 10.92], [0.992, 3.598, 6.978], [6.721, 4.47, 10.669], [8.722, 7.001, 5.575], [8.431, 6.492, 12.313], [6.251, 1.048, 8.551], [8.091, 9.01, 7.858], [4.993, 5.006, 12.492], [3.432, 8.661, 8.43], [2.102, 0.77, 10.763], [3.345, 0.246, 12.955], [0.709, 1.144, 8.425], [9.07, 5.681, 18.654], [4.889, 4.062, 7.557], [9.552, 6.006, 11.334], [2.571, 5.163, 8.258], [4.986, 8.916, 6.029], [1.798, 8.702, 12.41], [1.563, 0.106, 9.39], [9.824, 9.595, 12.037], [0.806, 8.001, 5.537], [0.138, 6.085, 7.202], [6.625, 2.439, 6.406], [6.149, 0.174, 13.795], [7.005, 0.885, 11.209], [6.577, 4.761, 14.636], [10.211, 1.735, 11.409], [8.923, 5.716, 9.848], [4.781, 8.214, 10.858], [2.778, 10.134, 8.422], [0.533, 8.68, 11.394], [1.266, 2.675, 8.312], [3.678, 4.028, 8.624], [6.469, 0.862, 6.926], [5.585, 6.818, 10.656], [3.172, 9.137, 13.204], [6.43, 2.693, 13.009], [7.447, 4.266, 8.187], [7.717, 10.283, 6.87], [4.834, 8.659, 7.635], [3.55, 8.438, 5.342], [6.66, 0.076, 9.859], [1.484, 5.181, 7.032], [7.299, 7.582, 7.62], [2.248, 2.728, 12.438], [7.875, 9.601, 9.35], [8.563, 1.094, 13.324], [5.354, 0.035, 6.002], [4.357, 8.31, 12.403], [2.321, 7.546, 5.964], [3.568, 0.444, 16.443], [6.751, 4.287, 21.04], [2.63, 4.359, 24.678], [5.075, 7.854, 24.725], [6.87, 0.926, 20.962], [5.394, 6.102, 22.913], [6.511, 0.854, 23.193], [1.913, 5.284, 14.842], [2.674, 6.099, 22.717], [4.177, 3.633, 14.319], [1.462, 7.86, 21.116], [7.928, 9.601, 22.716], [6.512, 4.353, 23.199], [7.882, 7.854, 24.674], [2.628, 0.855, 24.668], [1.263, 7.851, 23.195], [5.07, 0.849, 24.718], [0.044, 4.368, 19.132], [4.399, 2.272, 19.518], [6.349, 6.196, 19.139], [8.152, 9.466, 20.704], [0.23, 7.106, 11.215], [7.876, 0.856, 24.67], [7.025, 9.523, 19.028], [0.618, 5.806, 16.245], [9.176, 6.102, 24.302], [9.106, 7.837, 20.218], [1.263, 4.353, 23.199], [3.928, 9.6, 24.297], [5.393, 2.604, 22.911], [0.148, 9.602, 22.915], [5.46, 4.247, 19.275], [1.6, 2.633, 19.026], [5.074, 4.349, 24.729], [3.275, 8.751, 14.739], [7.922, 2.607, 22.717], [3.925, 6.1, 24.305], [1.26, 0.854, 23.197], [2.673, 2.61, 22.718], [8.059, 6.099, 20.418], [6.515, 7.851, 23.198], [2.787, 2.781, 20.61], [0.144, 6.101, 22.908], [6.908, 2.744, 18.979], [3.84, 4.623, 20.416], [6.676, 7.89, 21.113], [8.156, 2.684, 20.6], [7.88, 4.359, 24.675], [2.676, 9.599, 22.712], [0.143, 2.602, 22.908], [4.759, 8.434, 17.494], [4.555, 9.989, 19.912], [9.252, 4.411, 20.816], [3.757, 7.566, 20.14], [0.436, 0.935, 19.12], [9.485, 0.41, 20.395], [9.175, 9.601, 24.304], [2.399, 6.13, 20.499], [-0.175, 7.85, 24.725], [-0.181, 0.854, 24.726], [3.925, 2.602, 24.304], [9.517, 2.537, 19.048], [-0.177, 4.35, 24.725], [1.381, 4.324, 21.041], [2.632, 7.853, 24.667], [2.73, 9.42, 20.585], [9.174, 2.602, 24.302], [5.468, 8.111, 19.286], [4.834, 4.367, 17.479], [5.853, 0.869, 19.059], [5.399, 9.6, 22.905], [7.922, 6.104, 22.716], [0.196, 4.036, 17.072], [7.723, 6.574, 14.299], [1.969, 9.604, 16.75], [1.81, 0.879, 21.003], [1.75, 9.797, 18.933], [9.382, 6.176, 15.485], [6.381, 0.794, 17.146], [1.549, 5.735, 18.744], [2.875, 2.834, 16.598], [2.7, 4.615, 13.028], [8.9, 8.287, 17.351], [4.461, 6.412, 15.966], [6.74, 8.031, 15.448], [0.844, 0.722, 13.338], [0.145, 0.409, 17.224], [0.998, 7.67, 16.68], [8.296, 2.708, 16.571], [5.379, 9.918, 15.76]]}, "notes_on_the_results": {"known_limit": "Where our DFT code holds a lanthanide's 4f shell in the core, it uses pslibrary's PAW files with an added f projector. That projector was set by agreement with VASP, so a repeat in VASP isn't wholly independent. "}, "run_times": ["melt and quench of 2 cells with the learned potential PET-MAD, 64 runs (162 atoms): 3,016 to 5,166 s each on 4 vCPUs (AMD EPYC, Intel Xeon).", "r²SCAN relaxation in our DFT code, 126 runs (162 atoms): 286 to 3,027 s each on 16 vCPUs (AMD EPYC, Intel Xeon).", "HSE06 single point in our DFT code, 4 runs (162 atoms): 567 to 840 s each on 16 vCPUs (AMD EPYC)."]}